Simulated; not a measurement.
{"formula": "CaNpO4", "space_group": "C2/m", "property": "magnetic ordering temperature, exchange couplings and magnons", "method": {"name": "r²SCAN linear response, with a classical Monte Carlo", "program": "The DFT code and UppASD 6.0.2", "known_error": "Our tests had too few crystals with such spins to give its error."}, "notes": ["These values belong to the calculated collinear order, which may well not be the real one, and another order would have others.", "The spins are turned slightly, with all the electrons free to relax, and the energy is mapped on E = −Σ J e·e over pairs of unit vectors, so a positive J favours parallel spins.", "The response is on a k-mesh of 192 points, with 132 empty bands and a smearing of 0.05 eV.", "The response leaves out the U with which the crystal was relaxed.", "The Curie–Weiss temperature is much rougher than an ordering temperature, and can have the wrong sign where couplings compete.", "With the same couplings, quantum spins S would have mean-field and Curie–Weiss temperatures (S + 1)/S times as large as these classical ones.", "The remaining notes are on the crystal's structure and ground state.", "The ground state's moments on neptunium are the spins alone, without the orbital moments that spin–orbit coupling brings. The real moments on neptunium, and their order, may be quite different, or they may vanish.", "An order of f orbitals can distort a crystal far more here than it really does.", "With spin–orbit coupling a gap in r²SCAN+U is usually too narrow, so it needn't be nearer the real one than the gap without.", "r²SCAN+U can choose the wrong magnetic order, or give one to a crystal that really has none."], "caution": "Some of these results are doubtful; see the notes after them.", "values": {"curie_temperature_K": null}, "structure": {"cell": {"a": 6.411, "b": 4.12, "c": 6.229, "beta": 111.52}, "sites": [["Ca", "2a", 0, 0, 0], ["Np", "2d", 0, 0.5, 0.5], ["O", "4i", 0.145, 0, 0.4131], ["O", "4i", 0.3989, 0, 0.165]], "relaxed_in": "r²SCAN+U (U = 1 eV on Np)", "starting_structure": "a calculated one, made by putting other elements into a structure from the Materials Project or the Crystallography Open Database and relaxing it with the learned potential PET-OMat"}, "ground_state": {"method": "r²SCAN+U", "program": "dft", "energy_above_hull_meV_per_atom": 23, "magnetic_order": "ferromagnetic", "kind_of_order_is_decided_in_this_method": false}, "notes_on_the_results": {"notes": ["Because of the f moments of Np, none of the figures below is given as a value.", "In this calculation it is an insulator. Its spins are Np 1.00 μB, with what they induce around them. Spin–orbit coupling is left out, and the functional describes the f moments of Np badly, so what follows may be far from the truth.", "The chief couplings in meV, each with the first atom's number of such neighbours: Np–Np +1.79 (4 at 3.81 Å), −0.16 (2 at 4.12 Å), −0.02 (6 at 6.22 Å), +0.08 (4 at 6.96 Å).", "All of one atom's couplings add up to: Np +7.17 meV. The model fades them out between 7 and 14 Å, and each sum is of the faded ones, though the chief couplings are given whole.", "Cooled in UppASD, the model ends in another collinear order, 0.11 meV per spin below this order. That gain is 2.8% of the cooled state's energy. In that state the Np–Np pairs at 6.22 Å that are parallel in this order have a mean cosine of −1.00, and the Np–Np pairs at 8.24 Å that are parallel in this order have a mean cosine of −0.33.", "In a classical Monte Carlo (UppASD) the cooled state orders at 16 K, against 29 K in mean field. That state isn't the collinear order that was calculated. In one direction its order has next to no stiffness, since its layers or chains are hardly coupled or since couplings cancel, and a lone layer or chain of such spins never quite orders. So the Monte Carlo's figure is only an estimate: the temperature at which the order spreads across the finite sample that was simulated, or across one of its layers. Whether and where the real crystal orders would depend on its anisotropy and on quantum fluctuations, which are left out. The Curie–Weiss temperature is +28 K for these classical spins.", "In our tests this response put near neighbours' couplings up to about 4 meV too far in favour of the order that it started from. With couplings as weak as these, that can decide whether the order is stable, and raise its temperature and its magnons' energies and speeds.", "The remaining notes are on the crystal's structure and ground state.", "The crystal's relaxation began in space group R-3m with 6 atoms in the primitive cell, and didn't keep that symmetry.", "The crystal lies 23 meV per atom above another structure of this formula, one from Alexandria in space group P2_1/c.", "The magnetic order is undecided, since an order that lay near or below parallel spins in rougher runs has no final run on this structure."]}, "run_times": {"this_property": ["r²SCAN single point (12 atoms, 120 k-points, spin-polarised, light settings): 50 s on 4 vCPUs (Intel Xeon).", "r²SCAN single point with exchange couplings (12 atoms, 192 k-points, spin-polarised): 2.0 min on 16 vCPUs (AMD EPYC).", "UppASD, classical Heisenberg Monte Carlo temperature scan with the model's ground state (2 spins and 150 couplings per cell, supercells of some thousands of spins): 43 s on 16 vCPUs (AMD EPYC).", "Together these used 47 vCPU-minutes."]}}